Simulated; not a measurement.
{"formula": "NaB3O5", "space_group": "P2_1/c", "property": "relaxed structure and ground state", "method": {"name": "vdW-DF-cx", "program": "VASP 6.6.1", "in_general": "The crystal is relaxed with density functional theory in VASP, a plane-wave PAW code, using vdW-DF-cx, a nonlocal van der Waals functional, with spin. DFT starts from a learned potential's guess (PET-MAD or PET-OMat) where that lies near the starting structure, and from the starting structure too where the guess goes far. A few collinear magnetic orders are tried wherever a moment survives, and the relaxation keeps the starting symmetry unless such an order lowers it. All this is at 0 K, for perfectly ordered crystals, without zero-point energy, spin–orbit coupling or a Hubbard U. VASP gives the energies, forces and stresses, and our own optimiser moves the atoms and the cell, with the stress corrected for the finite cutoff."}, "values": {"volume_Å3_per_atom": 11.2, "density_g_per_cm3": 2.23, "formation_energy_eV_per_atom": -2.442, "band_gap_eV": 5.39, "least_direct_gap_eV": 5.39, "magnetic_order": "none"}, "structure": {"cell": {"a": 8.943, "b": 11.128, "c": 12.158, "beta": 89.87}, "sites": [["Na", "4e", 0.0618, 0.1647, 0.2119], ["Na", "4e", 0.3878, 0.0938, 0.0786], ["Na", "4e", 0.4054, 0.6297, 0.0616], ["B", "4e", 0.0135, 0.2212, 0.9163], ["B", "4e", 0.1447, 0.6017, 0.464], ["B", "4e", 0.2056, 0.6185, 0.6635], ["B", "4e", 0.2472, 0.157, 0.4622], ["B", "4e", 0.2739, 0.1167, 0.6734], ["B", "4e", 0.2898, 0.5395, 0.845], ["B", "4e", 0.3231, 0.5422, 0.3094], ["B", "4e", 0.3577, 0.1687, 0.857], ["B", "4e", 0.3625, 0.7407, 0.7857], ["O", "4e", 0.0169, 0.6736, 0.4795], ["O", "4e", 0.0587, 0.6771, 0.6747], ["O", "4e", 0.112, 0.1866, 0.401], ["O", "4e", 0.1738, 0.5728, 0.3569], ["O", "4e", 0.2236, 0.5185, 0.7449], ["O", "4e", 0.2191, 0.1637, 0.5795], ["O", "4e", 0.2281, 0.567, 0.5527], ["O", "4e", 0.2998, 0.5023, 0.1943], ["O", "4e", 0.3087, 0.0387, 0.4301], ["O", "4e", 0.3002, 0.203, 0.7557], ["O", "4e", 0.3196, 0.7138, 0.681], ["O", "4e", 0.3516, 0.6538, 0.8681], ["O", "4e", 0.3683, 0.25, 0.441], ["O", "4e", 0.3984, 0.0513, 0.8759], ["O", "4e", 0.4196, 0.649, 0.3126]], "relaxed_in": "vdW-DF-cx", "starting_structure": "a measured one from the Crystallography Open Database", "before_relaxation": {"space_group": "P2_1/c", "cell": {"a": 8.99, "b": 11.033, "c": 12.107, "beta": 90.5}, "sites": [["Na", "4e", 0.0594, 0.161, 0.2141], ["Na", "4e", 0.3858, 0.0949, 0.0805], ["Na", "4e", 0.3992, 0.63, 0.0638], ["B", "4e", 0.0154, 0.2197, 0.9165], ["B", "4e", 0.1452, 0.6018, 0.4649], ["B", "4e", 0.2049, 0.6195, 0.6643], ["B", "4e", 0.2488, 0.1577, 0.4641], ["B", "4e", 0.2773, 0.1189, 0.6741], ["B", "4e", 0.286, 0.5403, 0.8471], ["B", "4e", 0.3214, 0.5399, 0.3115], ["B", "4e", 0.3603, 0.1726, 0.8572], ["B", "4e", 0.3601, 0.7412, 0.7882], ["O", "4e", 0.0177, 0.6729, 0.4795], ["O", "4e", 0.0598, 0.6797, 0.6742], ["O", "4e", 0.1157, 0.1913, 0.4008], ["O", "4e", 0.1735, 0.5718, 0.3593], ["O", "4e", 0.221, 0.5198, 0.7472], ["O", "4e", 0.2231, 0.1664, 0.5803], ["O", "4e", 0.2273, 0.5677, 0.5546], ["O", "4e", 0.2973, 0.5009, 0.1969], ["O", "4e", 0.3031, 0.0365, 0.4326], ["O", "4e", 0.3084, 0.2056, 0.7545], ["O", "4e", 0.3193, 0.7147, 0.6837], ["O", "4e", 0.3477, 0.6555, 0.8709], ["O", "4e", 0.3723, 0.2457, 0.4408], ["O", "4e", 0.3953, 0.0541, 0.8796], ["O", "4e", 0.4169, 0.6472, 0.3163]]}}, "measured": ["The calculation began from the structure of COD 2107353 (Krogh-Moe, Acta Crystallographica Section B, 1972)."], "notes_on_the_results": {"notes": ["Relaxed NaB₃O₅: space group P2_1/c, 108 atoms in the primitive cell, 11.20 Å³ per atom, 2.23 g/cm³", "Neighbours: Na1 has 7 O at 2.36 to 2.86 Å. Na2 and Na3 have 6 O at 2.26 to 2.79 Å [1 more O at 3.06 to 3.09 Å]. B1, B2, B5, B6, B8 and B9 have 3 O at 1.35 to 1.42 Å. B3, B4 and B7 have 4 O at 1.45 to 1.52 Å. O1, O2, O3, O4, O7, O8, O11, O12 and O15 have 2 B at 1.36 to 1.49 Å (119 to 130° apart) and 1 Na at 2.26 to 2.49 Å. O5, O9 and O14 have 2 B at 1.36 to 1.50 Å (117 to 136° apart) and 2 Na at 2.51 to 2.79 Å. O6 and O10 have 2 B at 1.35 to 1.45 Å (120 to 139° apart) and 1 Na at 2.65 to 2.86 Å. O13 has 2 B at 1.37 and 1.52 Å (122° apart) and 2 Na at 2.42 and 2.43 Å. The shortest Na–B distance is 2.82 Å and Na–Na 3.42 Å.", "Formation energy: −2.442 eV per atom, from bcc Na (space group Im-3m), α-rhombohedral B (space group R-3m) and O₂ molecules.", "Magnetism: no moments survive from a start with parallel spins.", "Band gap (vdW-DF-cx): 5.39 eV, direct, at Γ."]}, "run_times": {"this_calculation": ["The learned potential PET-MAD, first guess at the structure, which DFT may not use (108 atoms): 37 s on 4 vCPUs (Intel Xeon).", "VASP, vdW-DF-cx single point, 2 runs (108 atoms): 11 min (4 k-points, spin-polarised, light settings) and 18 min (24 k-points) on 32 vCPUs (AMD EPYC).", "The learned potential PET-OMat, finite-difference Hessian to precondition DFT's relaxation (108 atoms): 73 s on 4 vCPUs (AMD EPYC).", "VASP, vdW-DF-cx relaxation (108 atoms, 4 k-points, 4 steps): 26 min on 32 vCPUs (AMD EPYC).", "VASP, vdW-DF-cx single point with band energies (108 atoms, 12 k-points, bands at 61 k-points): 58 min on 32 vCPUs (AMD EPYC).", "Together these used 60 vCPU-hours."]}}